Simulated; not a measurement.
{"film": "amorphous In–Ga–Zn oxide (In:Ga:Zn = 2:1:2)", "defect": "one added H", "method": "Plane-wave PAW DFT in VASP 6.6.1, with the potentials In_d, Ga_d_GW, Zn, O and H, at 450 eV, in a periodic amorphous cell of about 72 metal atoms, made self-consistent at the one k-point (¼, ¼, ¼). Each run begins with a rough one in PBEsol, which in a charged cell gives a BRMIX warning, as it starts from neutral atoms. Every run is a single point at a structure that r²SCAN relaxed in our DFT code, in a cell that a learned potential had quenched. A defect's structure is a minimum from a search about one site. It needn't be the lowest there, nor its charge the stable one. The cell has one defect for about 100 O, and a uniform background cancels any charge. Its O are matched to the perfect film's by the least movement, which also names any vacant site, and a distance from the defect is from the nearest of that site and its H. r²SCAN and LAK are meta-GGAs, and HSE06 is a screened hybrid. A shift is a core electron's binding energy, as XPS sees it, less its element's mean in the perfect cell. An initial-state shift has no hole, and is that of the depth of r²SCAN's 1s level, for the metals too. A shift with the hole comes from the cost in total energy of taking an electron from one atom's O 1s, In 3d, Ga 2p or Zn 2p shell and out of the cell, while the valence electrons relax, without spin, and the atoms and the other core electrons are held. That cost less the 1s level's depth is set against its mean over eight O, or two atoms of that metal, drawn at random from the perfect cell, and the difference is added to the initial-state shift. A defect's cell is aligned with the perfect one on the levels of the half of the atoms that lie furthest from the defect. The atoms described are any hydroxyl's O, the nearest metal to any H on metal and, where electrons are trapped, the nearby metal or pair of metals whose spheres gain most s electrons in r²SCAN. Beside an H, those must also match the metals that hold the electrons in our DFT code. If that leaves no O or no metal, the most changed one is added, which is that within 4 Å whose 1s level the defect moves most, up or down. In, Ga and Zn count as bonded to O within 2.65, 2.35 and 2.5 Å, and to H within 2.45, 2.2 and 2.25, and H to O within 1.3.", "film's_making": "The film is modelled by 7 cubic, periodic and stoichiometric cells of 161 atoms, with no surface and no hydrogen of their own. A learned potential cooled each from a melt, at 10 K/ps from 1,900 to 700 K, at no pressure. 1 more of this film's cells was dropped for beginning to crystallise. r²SCAN relaxed the cells to zero pressure, though a cube keeps a shear stress of about 1 GPa, and aged them: it put a vacancy (neutral, and +2) or a proton at each O, or a hydride beside each metal atom, relaxed, undid that and relaxed again, and kept any form that was over 0.04 eV lower with no O–O or metal–metal bond. A wider search can still find lower ones. A sputtered or ALD film isn't made so, and its structure may differ.", "known_errors": "An initial-state shift can have the wrong sign beside a defect: in our first 450 or so defects, r²SCAN's hole added 0.4 to 1.0 eV at a hydroxyl, and took 0.3 to 1.0 eV from a metal with trapped electrons, 0.2 ± 0.1 from a hydride's metal and 0.1 ± 0.2 from an O beside a vacancy. Beside a charged defect that was alone, with no free carriers, the shifts would be roughly 0.2 eV higher for each positive charge and lower for each negative one, which can be 100% of them, and that isn't added. The few drawn atoms leave the zero of the shifts with a hole unsure by about 0.04 eV, or 8% of a shift of 0.5 eV. In five defects' cells, a cutoff of 600 eV or four k-points moved r²SCAN's shifts by at most 0.01 eV, or 2% of their mean size. Between gases, such shifts were within about 5% of those of PySCF with all electrons, though each metal had only two or three gases. No larger cell was tried, and no second code has repeated a film.", "lab_check": "Against hydroxyls' measured O 1s shifts in eight crystalline hydroxides and oxyhydroxides, r²SCAN's were 14% (0.16 eV) off on average, mostly too small, which passes our bar of 25%. LAK's and HSE06's were 12% off. In amorphous InGaZnO₄, ZnGa₂O₄ and ZnAl₂O₄, seven separations of O 1s from a metal's line, less the same in that metal's own oxide, were 92% (0.23 eV) off in r²SCAN, which misses that bar, though the sources themselves scatter by 0.1 to 0.3 eV. The shifts of metal–metal bonds in GaSe and InSe had the right sign and were 33% too small, but are too few for a test. No shift at a vacancy or a hydride was checked.", "series": "XPS shifts: added H atoms in amorphous In–Ga–Zn oxide (In:Ga:Zn = 2:1:2)", "cell": {"name": "cell 3, site 140", "atoms_with_no_defect": "In28 Ga14 Zn28 O91", "side_Å": 12.62, "film's_density_g/cm³": 6.03}, "charge": "−1", "hydrogen_is": "a hydroxyl", "atoms_within_4_Å_of_the_defect_or_described_below,_by_their_numbers_in_this_cell,_xyz_in_Å": "H 161: 0.00 0.00 0.00; O 92: -0.92 -0.38 0.08; O 146: 1.45 0.79 0.13; Ga 37: -1.89 1.01 1.06; Zn 47: -0.72 -2.23 0.70; O 123: -1.34 2.00 -0.52; Zn 50: -1.89 0.49 -1.74; Zn 44: 0.56 2.58 -0.47; O 140: 0.72 -1.59 2.07; O 85: -0.39 -0.07 -2.87; Zn 42: 0.37 -1.71 -2.32; Ga 39: 2.78 0.10 -0.95; O 106: 2.11 -1.70 -1.33; In 26: 2.30 -0.05 1.97; O 153: -0.58 -2.99 -1.14; O 93: -2.27 -0.44 2.33; O 142: -1.18 2.34 2.24; Zn 68: 1.11 1.03 -3.39; In 23: -0.46 -0.66 3.65; O 100: 0.93 2.79 -2.53; O 144: -3.11 -1.05 -2.07; O 124: 3.83 -0.66 0.51; O 158: 1.15 0.71 3.74; Zn 46: -2.49 -2.42 2.39", "about_this_form": ["Its H is bonded as at charge +1, and metals nearby trap the two further electrons. Except in Ga-rich films with no In, such forms nearly always lie over their site's form at +1 in HSE06, even with the Fermi level at the conduction edge.", "The film doesn't go back once this defect is undone, so its changes include a lasting rearrangement."], "atoms": [{"line": "O 1s of atom 92", "is": "a hydroxyl's O", "neighbours_(and_how_many_O_each_metal_has)": "Zn at 1.96 Å (3 O), Ga at 1.96 Å (5 O), Zn at 2.24 Å (5 O); H at 1.004 Å", "from_the_defect_Å": 1.0, "in_the_perfect_film": "Zn at 1.91 Å (4 O), Zn at 2.08 Å (4 O), In at 2.09 Å (5 O), In at 2.22 Å (5 O)", "moved_from_there_Å": 3.19, "initial-state_shift_in_r²SCAN_eV": 0.12, "of_which_the_change_from_the_perfect_film_eV": 0.16, "shift_with_the_hole_eV": {"r²SCAN": 0.7, "LAK": 0.77, "HSE06": 0.7}}, {"line": "Zn 2p of atom 46", "is": "a metal with a share of the trapped electrons", "neighbours": "O at 1.94, 2.00 and 2.04 Å; nearest metal Zn at 2.46 Å", "from_the_defect_Å": 4.22, "in_the_perfect_film": "O at 1.91, 1.91, 2.03 and 2.08 Å; nearest metal Zn at 2.92 Å", "moved_from_there_Å": 0.28, "s_electrons_gained_in_r²SCAN": 0.07, "initial-state_shift_in_r²SCAN_eV": 0.93, "of_which_the_change_from_the_perfect_film_eV": 0.59, "shift_with_the_hole_eV": {"r²SCAN": 0.12, "LAK": 0.04, "HSE06": 0.07}}, {"line": "Zn 2p of atom 47", "is": "a metal with a share of the trapped electrons", "neighbours": "O at 1.96, 1.99 and 2.08 Å; nearest metal Zn at 2.46 Å", "from_the_defect_Å": 2.44, "in_the_perfect_film": "O at 1.93, 1.95, 2.00 and 2.08 Å; nearest metal Zn at 2.89 Å", "moved_from_there_Å": 0.61, "s_electrons_gained_in_r²SCAN": 0.04, "initial-state_shift_in_r²SCAN_eV": 0.9, "of_which_the_change_from_the_perfect_film_eV": 0.39, "shift_with_the_hole_eV": {"r²SCAN": 0.25, "LAK": 0.2, "HSE06": 0.26}}], "other_atoms_within_4_Å": {"columns": "the atom (and its neighbours), its distance from the defect in Å, its initial-state shift in r²SCAN, and the change in that from the perfect film, in eV", "rows": ["O 146 (InGaZn) 1.65 -0.24 0.19", "Ga 37 (5 O, was 4 O) 2.40 -0.20 -0.12", "O 123 (GaZn3) 2.46 -0.48 -0.68", "Zn 50 (5 O, was 4 O) 2.62 -0.45 -0.52", "Zn 44 (5 O) 2.69 -0.41 -0.11", "O 140 (In2Zn2) 2.70 0.22 0.03", "O 85 (Zn3) 2.90 -0.61 -0.09", "Zn 42 (4 O) 2.91 -0.10 0.07", "Ga 39 (5 O) 2.94 0.14 0.16", "O 106 (Ga2Zn2, was Ga2Zn) 3.02 0.03 0.12", "In 26 (6 O) 3.02 0.17 0.23", "O 153 (InZn3) 3.25 0.21 -0.23", "O 93 (In2GaZn, was InGaZn2) 3.28 -0.20 -0.56", "O 142 (GaZn3) 3.45 0.25 0.08", "Zn 68 (4 O) 3.71 -0.10 -0.02", "In 23 (6 O) 3.74 0.03 0.03", "O 100 (GaZn3) 3.88 0.51 -0.02", "O 144 (InZn3) 3.88 -0.46 -0.36", "O 124 (InGaZn2) 3.92 0.25 0.12", "O 158 (In3Zn) 3.97 0.29 0.09"]}, "initial-state_shifts_in_r²SCAN_of_the_cell's_90_O_other_than_a_hydroxyl's": {"mean_change_from_the_perfect_film_of_the_12_within_4_Å_eV": -0.11, "greatest_eV": {"here": 0.59, "at_the_same_sites_in_the_perfect_film": 0.59}, "number_over_+0.8_eV": {"here": 0, "at_the_same_sites_in_the_perfect_film": 0}}, "rough_addition_to_the_shifts_beside_the_defect_if_it_were_alone,_with_no_background_or_free_carriers,_as_a_point_charge_in_the_film's_calculated_static_permittivity_eV": -0.21, "mean_seconds_for_one_hole_on_16_vCPUs,_with_the_last_two_starting_from_r²SCAN's_orbitals": {"the start in PBEsol": 277, "r²SCAN": 440, "LAK": 539, "HSE06": 3029}, "run_times": ["r²SCAN ground state, with core levels and field gradients, in VASP, 2 runs (161 to 162 atoms): 564 to 652 s each on 16 vCPUs (AMD EPYC).", "single points with a core hole in r²SCAN, then LAK, then HSE06, in VASP, 3 runs (162 atoms): 3,485 to 5,122 s each on 16 vCPUs (AMD EPYC, Intel Xeon).", "LAK ground state, with core levels and field gradients, in VASP (162 atoms): 716 s on 16 vCPUs (AMD EPYC).", "HSE06 ground state, with core levels and field gradients, in VASP (162 atoms): 2,456 s on 16 vCPUs (AMD EPYC)."]}